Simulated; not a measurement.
{"material": "amorphous Ti₀.₈Lu₀.₂O₁.₉ on GaN", "family": "amorphous insulators on GaN and silicon carbide", "design": {"channel": "GaN", "host": "Ti", "guest": "Lu", "share": 0.2, "nitrogen": 0}, "what": "one periodic stack of amorphous Ti₀.₈Lu₀.₂O₁.₉ and GaN(0001), with two interfaces", "formula": "Ga120Lu8Ti32H18N120O85", "method": "Quenched from the melt with the learned potential PET-MAD, and partly relaxed in r²SCAN with the channel's inner planes held. The barriers use this stack's line-up, HSE06 edges for the channel, and dielectric-dependent PBE0 edges for the vibrating glass. The channel is two mirrored halves, whose backs are capped with hydrogen and face each other across a gap.", "check_against_measurements": {"summary": "Barriers for holes were compared with 18 photoemission values from three groups, mostly of simple oxides on GaN. A change of insulator within one group's values was 0.63 eV off, against 1.03 eV for predicting no change, but among the metal oxides alone it was hardly better than predicting no change. Barriers for electrons failed the same check (1.6 eV off, no better than no change), and oxynitrides, the interface's own dipole and the other properties are unchecked.", "properties": {"barrier for holes": {"bar": "missed, with an error in a change of 0.63 eV, where 0.5 was allowed and predicting no change gives 1.03", "least_change_taken_as_resolved": "0.65 eV"}}, "failed": {"barrier for electrons": "an error in a change of 1.63 eV, against a bar of 0.50 and 1.60 for predicting no change"}}, "known_limit": "Against 12 measured cases on GaN and SiC, ten of this method's conduction edges were within about 0.8 eV, as often high as low. MgO's was about 3 eV too low, and that of an oxide of Al and Ti 1.5 eV too high. So a change in the barrier for electrons between insulators was no better than predicting none.", "caveats": ["By our own rule, a cell is partly crystallised if its cations' strongest Bragg peak is over half a perfect crystal's. Glassy ones have 0.15 to 0.4 of it, and some lie between.", "The hybrid's gaps of these glasses can miss those of real films by about 2 eV either way. Silica's is 9.9 eV against a measured 8.9 (Afanas'ev and Stesmans, 2000), and MgO's barriers on GaN are 2.3 eV for holes and 0.1 for electrons, against a measured 1.2 and 2.8 (Supardan and colleagues, 2019)."], "against_photoemission": "This very pair wasn't compared. In the check's TiO₂ on GaN, the insulator's conduction edge over the channel's valence edge is 0.53 eV above one group's measured value, and the barrier for holes is 0.34 eV above one group's measured value. This design may miss by another amount.", "quench_ps": 14.1, "partly_crystallised": false, "strongest_bragg_peak_of_the_cations": 0.282, "barriers_ev": {"electrons": 0.586, "holes": 0.862}, "r2scan_gap_at_one_k_point_ev": 2.427, "largest_force_left_ev_angstrom": 0.14, "structure_from_learned_potential": {"lattice_angstrom": [[9.567, 5.524, 0.0], [-9.567, 5.524, 0.0], [0.0, 0.0, 45.234]], "sites_fractional": [["Ga", 0.9987, 0.4998, 0.6193], ["Ga", 0.1661, 0.8336, 0.6203], ["Ga", 0.9994, 0.9982, 0.6209], ["Ga", 0.1639, 0.329, 0.6214], ["Ga", 0.3348, 0.666, 0.6202], ["Ga", 0.3309, 0.161, 0.6218], ["Ga", 0.4989, 0.499, 0.6204], ["Ga", 0.6676, 0.8331, 0.6195], ["Ga", 0.5026, 0.996, 0.617], ["Ga", 0.6674, 0.331, 0.619], ["Ga", 0.8341, 0.6656, 0.6219], ["Ga", 0.8333, 0.1676, 0.6212], ["N", 0.1674, 0.6668, 0.6068], ["N", 0.3337, 0.9975, 0.606], ["N", 0.167, 0.1639, 0.6068], ["N", 0.3297, 0.4961, 0.6069], ["N", 0.5006, 0.8284, 0.6044], ["N", 0.4972, 0.3295, 0.6074], ["N", 0.6678, 0.6652, 0.6067], ["N", 0.8353, 0.002, 0.6069], ["N", 0.669, 0.1653, 0.605], ["N", 0.8317, 0.5002, 0.6057], ["N", 0.9986, 0.8326, 0.6062], ["N", 0.0002, 0.3335, 0.6063], ["Ga", 0.1671, 0.667, 0.5631], ["Ga", 0.3329, 0.9999, 0.5628], ["Ga", 0.1668, 0.1662, 0.5634], ["Ga", 0.3325, 0.4992, 0.5634], ["Ga", 0.5001, 0.8322, 0.5621], ["Ga", 0.4992, 0.3324, 0.5634], ["Ga", 0.6673, 0.6664, 0.5633], ["Ga", 0.8339, 0.0007, 0.5632], ["Ga", 0.6678, 0.1668, 0.5623], ["Ga", 0.8331, 0.5006, 0.5628], ["Ga", 0.9994, 0.8332, 0.5631], ["Ga", 0.0001, 0.3331, 0.5631], ["N", 0.0, 0.5, 0.5487], ["N", 0.1667, 0.8333, 0.5487], ["N", 0.0, 0.0, 0.5487], ["N", 0.1667, 0.3333, 0.5487], ["N", 0.3333, 0.6667, 0.5487], ["N", 0.3333, 0.1667, 0.5487], ["N", 0.5, 0.5, 0.5487], ["N", 0.6667, 0.8333, 0.5487], ["N", 0.5, 0.0, 0.5487], ["N", 0.6667, 0.3333, 0.5487], ["N", 0.8333, 0.6667, 0.5487], ["N", 0.8333, 0.1667, 0.5487], ["Ga", 0.0, 0.5, 0.5054], ["Ga", 0.1667, 0.8333, 0.5054], ["Ga", 0.0, 0.0, 0.5054], ["Ga", 0.1667, 0.3333, 0.5054], ["Ga", 0.3333, 0.6667, 0.5054], ["Ga", 0.3333, 0.1667, 0.5054], ["Ga", 0.5, 0.5, 0.5054], ["Ga", 0.6667, 0.8333, 0.5054], ["Ga", 0.5, 0.0, 0.5054], ["Ga", 0.6667, 0.3333, 0.5054], ["Ga", 0.8333, 0.6667, 0.5054], ["Ga", 0.8333, 0.1667, 0.5054], ["N", 0.1667, 0.6667, 0.4913], ["N", 0.3333, 1.0, 0.4913], ["N", 0.1667, 0.1667, 0.4913], ["N", 0.3333, 0.5, 0.4913], ["N", 0.5, 0.8333, 0.4913], ["N", 0.5, 0.3333, 0.4913], ["N", 0.6667, 0.6667, 0.4913], ["N", 0.8333, 1.0, 0.4913], ["N", 0.6667, 0.1667, 0.4913], ["N", 0.8333, 0.5, 0.4913], ["N", 0.0, 0.8333, 0.4913], ["N", 1.0, 0.3333, 0.4913], ["Ga", 0.1667, 0.6667, 0.448], ["Ga", 0.3333, 1.0, 0.448], ["Ga", 0.1667, 0.1667, 0.448], ["Ga", 0.3333, 0.5, 0.448], ["Ga", 0.5, 0.8333, 0.448], ["Ga", 0.5, 0.3333, 0.448], ["Ga", 0.6667, 0.6667, 0.448], ["Ga", 0.8333, 1.0, 0.448], ["Ga", 0.6667, 0.1667, 0.448], ["Ga", 0.8333, 0.5, 0.448], ["Ga", 0.0, 0.8333, 0.448], ["Ga", 1.0, 0.3333, 0.448], ["N", 0.0, 0.5, 0.4339], ["N", 0.1667, 0.8333, 0.4339], ["N", 0.0, 0.0, 0.4339], ["N", 0.1667, 0.3333, 0.4339], ["N", 0.3333, 0.6667, 0.4339], ["N", 0.3333, 0.1667, 0.4339], ["N", 0.5, 0.5, 0.4339], ["N", 0.6667, 0.8333, 0.4339], ["N", 0.5, 0.0, 0.4339], ["N", 0.6667, 0.3333, 0.4339], ["N", 0.8333, 0.6667, 0.4339], ["N", 0.8333, 0.1667, 0.4339], ["Ga", 0.0, 0.5, 0.3906], ["Ga", 0.1667, 0.8333, 0.3906], ["Ga", 0.0, 0.0, 0.3906], ["Ga", 0.1667, 0.3333, 0.3906], ["Ga", 0.3333, 0.6667, 0.3906], ["Ga", 0.3333, 0.1667, 0.3906], ["Ga", 0.5, 0.5, 0.3906], ["Ga", 0.6667, 0.8333, 0.3906], ["Ga", 0.5, 0.0, 0.3906], ["Ga", 0.6667, 0.3333, 0.3906], ["Ga", 0.8333, 0.6667, 0.3906], ["Ga", 0.8333, 0.1667, 0.3906], ["N", 0.1667, 0.6667, 0.3765], ["N", 0.3333, 1.0, 0.3765], ["N", 0.1667, 0.1667, 0.3765], ["N", 0.3333, 0.5, 0.3765], ["N", 0.5, 0.8333, 0.3765], ["N", 0.5, 0.3333, 0.3765], ["N", 0.6667, 0.6667, 0.3765], ["N", 0.8333, 1.0, 0.3765], ["N", 0.6667, 0.1667, 0.3765], ["N", 0.8333, 0.5, 0.3765], ["N", 0.0, 0.8333, 0.3765], ["N", 1.0, 0.3333, 0.3765], ["H", 0.3333, 1.0, 0.3539], ["H", 0.1667, 0.1667, 0.3539], ["H", 0.3333, 0.5, 0.3539], ["H", 0.5, 0.8333, 0.3539], ["H", 0.6667, 0.6667, 0.3539], ["H", 0.6667, 0.1667, 0.3539], ["H", 0.8333, 0.5, 0.3539], ["H", 0.0, 0.8333, 0.3539], ["H", 1.0, 0.3333, 0.3539], ["Ga", 0.0024, 0.5039, 0.9995], ["Ga", 0.1704, 0.8361, 0.0002], ["Ga", 0.0028, 0.0065, 0.9986], ["Ga", 0.1708, 0.337, 0.9982], ["Ga", 0.3353, 0.6694, 0.0006], ["Ga", 0.3321, 0.1689, 0.9988], ["Ga", 0.5006, 0.5041, 0.0008], ["Ga", 0.6642, 0.8341, 0.0015], ["Ga", 0.5009, 0.0011, 0.9997], ["Ga", 0.6686, 0.3395, 0.0008], ["Ga", 0.834, 0.6712, 0.0015], ["Ga", 0.8325, 0.1731, 0.9998], ["N", 0.1675, 0.6679, 0.0145], ["N", 0.3356, 0.0053, 0.0137], ["N", 0.1678, 0.1702, 0.0136], ["N", 0.3332, 0.5017, 0.0142], ["N", 0.4989, 0.8357, 0.0153], ["N", 0.4981, 0.334, 0.0137], ["N", 0.6659, 0.6697, 0.0157], ["N", 0.8347, 0.005, 0.013], ["N", 0.6646, 0.1699, 0.0143], ["N", 0.8375, 0.5051, 0.0149], ["N", 0.0036, 0.84, 0.0132], ["N", 0.0045, 0.3369, 0.0132], ["Ga", 0.1667, 0.6665, 0.0573], ["Ga", 0.334, 0.0011, 0.057], ["Ga", 0.167, 0.1673, 0.0569], ["Ga", 0.333, 0.4999, 0.0572], ["Ga", 0.4996, 0.8336, 0.0578], ["Ga", 0.4994, 0.3329, 0.0571], ["Ga", 0.6663, 0.6669, 0.058], ["Ga", 0.834, 0.001, 0.0568], ["Ga", 0.6661, 0.1668, 0.0573], ["Ga", 0.8343, 0.5006, 0.0576], ["Ga", 0.0009, 0.8347, 0.0569], ["Ga", 0.0013, 0.3341, 0.0568], ["N", 0.0, 0.5, 0.0716], ["N", 0.1667, 0.8333, 0.0716], ["N", 0.0, 0.0, 0.0716], ["N", 0.1667, 0.3333, 0.0716], ["N", 0.3333, 0.6667, 0.0716], ["N", 0.3333, 0.1667, 0.0716], ["N", 0.5, 0.5, 0.0716], ["N", 0.6667, 0.8333, 0.0716], ["N", 0.5, 0.0, 0.0716], ["N", 0.6667, 0.3333, 0.0716], ["N", 0.8333, 0.6667, 0.0716], ["N", 0.8333, 0.1667, 0.0716], ["Ga", 0.0, 0.5, 0.1148], ["Ga", 0.1667, 0.8333, 0.1148], ["Ga", 0.0, 0.0, 0.1148], ["Ga", 0.1667, 0.3333, 0.1148], ["Ga", 0.3333, 0.6667, 0.1148], ["Ga", 0.3333, 0.1667, 0.1148], ["Ga", 0.5, 0.5, 0.1148], ["Ga", 0.6667, 0.8333, 0.1148], ["Ga", 0.5, 0.0, 0.1148], ["Ga", 0.6667, 0.3333, 0.1148], ["Ga", 0.8333, 0.6667, 0.1148], ["Ga", 0.8333, 0.1667, 0.1148], ["N", 0.1667, 0.6667, 0.129], ["N", 0.3333, 1.0, 0.129], ["N", 0.1667, 0.1667, 0.129], ["N", 0.3333, 0.5, 0.129], ["N", 0.5, 0.8333, 0.129], ["N", 0.5, 0.3333, 0.129], ["N", 0.6667, 0.6667, 0.129], ["N", 0.8333, 1.0, 0.129], ["N", 0.6667, 0.1667, 0.129], ["N", 0.8333, 0.5, 0.129], ["N", 0.0, 0.8333, 0.129], ["N", 1.0, 0.3333, 0.129], ["Ga", 0.1667, 0.6667, 0.1722], ["Ga", 0.3333, 1.0, 0.1722], ["Ga", 0.1667, 0.1667, 0.1722], ["Ga", 0.3333, 0.5, 0.1722], ["Ga", 0.5, 0.8333, 0.1722], ["Ga", 0.5, 0.3333, 0.1722], ["Ga", 0.6667, 0.6667, 0.1722], ["Ga", 0.8333, 1.0, 0.1722], ["Ga", 0.6667, 0.1667, 0.1722], ["Ga", 0.8333, 0.5, 0.1722], ["Ga", 0.0, 0.8333, 0.1722], ["Ga", 1.0, 0.3333, 0.1722], ["N", 0.0, 0.5, 0.1864], ["N", 0.1667, 0.8333, 0.1864], ["N", 0.0, 0.0, 0.1864], ["N", 0.1667, 0.3333, 0.1864], ["N", 0.3333, 0.6667, 0.1864], ["N", 0.3333, 0.1667, 0.1864], ["N", 0.5, 0.5, 0.1864], ["N", 0.6667, 0.8333, 0.1864], ["N", 0.5, 0.0, 0.1864], ["N", 0.6667, 0.3333, 0.1864], ["N", 0.8333, 0.6667, 0.1864], ["N", 0.8333, 0.1667, 0.1864], ["Ga", 0.0, 0.5, 0.2297], ["Ga", 0.1667, 0.8333, 0.2297], ["Ga", 0.0, 0.0, 0.2297], ["Ga", 0.1667, 0.3333, 0.2297], ["Ga", 0.3333, 0.6667, 0.2297], ["Ga", 0.3333, 0.1667, 0.2297], ["Ga", 0.5, 0.5, 0.2297], ["Ga", 0.6667, 0.8333, 0.2297], ["Ga", 0.5, 0.0, 0.2297], ["Ga", 0.6667, 0.3333, 0.2297], ["Ga", 0.8333, 0.6667, 0.2297], ["Ga", 0.8333, 0.1667, 0.2297], ["N", 0.1667, 0.6667, 0.2438], ["N", 0.3333, 1.0, 0.2438], ["N", 0.1667, 0.1667, 0.2438], ["N", 0.3333, 0.5, 0.2438], ["N", 0.5, 0.8333, 0.2438], ["N", 0.5, 0.3333, 0.2438], ["N", 0.6667, 0.6667, 0.2438], ["N", 0.8333, 1.0, 0.2438], ["N", 0.6667, 0.1667, 0.2438], ["N", 0.8333, 0.5, 0.2438], ["N", 0.0, 0.8333, 0.2438], ["N", 1.0, 0.3333, 0.2438], ["H", 0.3333, 1.0, 0.2664], ["H", 0.1667, 0.1667, 0.2664], ["H", 0.3333, 0.5, 0.2664], ["H", 0.5, 0.8333, 0.2664], ["H", 0.6667, 0.6667, 0.2664], ["H", 0.6667, 0.1667, 0.2664], ["H", 0.8333, 0.5, 0.2664], ["H", 0.0, 0.8333, 0.2664], ["H", 1.0, 0.3333, 0.2664], ["Ti", 0.9979, 0.66, 0.6849], ["O", 0.8546, 0.1928, 0.6629], ["O", 0.286, 0.7621, 0.8563], ["O", 0.9653, 0.5638, 0.8645], ["Ti", 0.9776, 0.3452, 0.7509], ["O", 0.3001, 0.0285, 0.7173], ["O", 0.6948, 0.7442, 0.8052], ["O", 0.9806, 0.8082, 0.8671], ["O", 0.0094, 0.0377, 0.957], ["O", 0.1929, 0.9134, 0.8331], ["O", 0.6588, 0.9753, 0.9111], ["Lu", 0.8003, 0.8114, 0.6934], ["O", 0.1208, 0.4349, 0.8552], ["O", 0.1413, 0.6322, 0.8154], ["Ti", 0.5063, 0.8408, 0.9354], ["O", 0.9299, 0.6901, 0.8114], ["Lu", 0.5809, 0.7458, 0.761], ["O", 0.7721, 0.5384, 0.7624], ["Ti", 0.9998, 0.1805, 0.687], ["O", 0.4932, 0.9817, 0.959], ["O", 0.3628, 0.6921, 0.6607], ["O", 0.7892, 0.3107, 0.7627], ["O", 0.9012, 0.3737, 0.8193], ["Lu", 0.725, 0.9619, 0.8237], ["O", 0.6449, 0.3683, 0.8067], ["Ti", 0.3216, 0.4997, 0.9288], ["O", 0.0148, 0.9575, 0.7708], ["O", 0.7852, 0.7936, 0.742], ["O", 0.3713, 0.3605, 0.8163], ["O", 0.2013, 0.0511, 0.9037], ["Ti", 0.8831, 0.9978, 0.7525], ["O", 0.3333, 0.5899, 0.8053], ["Ti", 0.4901, 0.5187, 0.699], ["O", 0.3149, 0.1183, 0.6628], ["Ti", 0.9217, 0.3718, 0.8581], ["Ti", 0.3981, 0.9534, 0.8373], ["O", 0.2638, 0.327, 0.9043], ["O", 0.6769, 0.3048, 0.6591], ["O", 0.0079, 0.5338, 0.7664], ["Ti", 0.5075, 0.8257, 0.6794], ["O", 0.9783, 0.5055, 0.6602], ["O", 0.4697, 0.922, 0.71], ["O", 0.1669, 0.7061, 0.708], ["Ti", 0.8428, 0.3621, 0.9392], ["O", 0.3038, 0.1503, 0.9566], ["O", 0.3902, 0.1093, 0.8078], ["Ti", 0.076, 0.724, 0.8385], ["O", 0.1669, 0.1677, 0.8495], ["O", 0.8591, 0.0193, 0.7116], ["O", 0.7687, 0.7192, 0.9101], ["Ti", 0.8238, 0.4381, 0.7913], ["O", 0.3442, 0.8267, 0.9159], ["Lu", 0.37, 0.0304, 0.9267], ["O", 0.6941, 0.3882, 0.961], ["O", 0.4707, 0.52, 0.7636], ["Ti", 0.1715, 0.1678, 0.9331], ["O", 0.8738, 0.5058, 0.7089], ["Ti", 0.8297, 0.341, 0.6832], ["Ti", 0.3186, 0.4357, 0.7836], ["Ti", 0.8084, 0.7481, 0.8328], ["O", 0.7807, 0.48, 0.9125], ["O", 0.8072, 0.6855, 0.9621], ["O", 0.8226, 0.2195, 0.9611], ["O", 0.3652, 0.7386, 0.754], ["Ti", 0.2729, 0.5967, 0.8444], ["O", 0.7175, 0.5907, 0.8601], ["Ti", 0.4706, 0.2809, 0.7934], ["O", 0.1748, 0.4502, 0.7624], ["O", 0.5204, 0.9846, 0.6571], ["O", 0.9987, 0.997, 0.6633], ["O", 0.8538, 0.6779, 0.6629], ["Ti", 0.598, 0.6476, 0.8818], ["O", 0.3487, 0.354, 0.7137], ["Ti", 0.687, 0.13, 0.8859], ["O", 0.6837, 0.2503, 0.7108], ["Ti", 0.6093, 0.3505, 0.8873], ["O", 0.9683, 0.1911, 0.7643], ["O", 0.3395, 0.6653, 0.9594], ["O", 0.4944, 0.5064, 0.6606], ["O", 0.2599, 0.227, 0.7712], ["O", 0.4912, 0.6758, 0.9138], ["O", 0.4054, 0.5421, 0.8615], ["Lu", 0.9568, 0.7463, 0.7574], ["O", 0.4422, 0.2797, 0.8657], ["Lu", 0.1528, 0.0561, 0.807], ["O", 0.2019, 0.3369, 0.957], ["O", 0.0028, 0.8172, 0.7088], ["Lu", 0.4947, 0.1128, 0.6874], ["O", 0.1266, 0.1185, 0.7109], ["O", 0.5523, 0.4742, 0.9058], ["O", 0.865, 0.2918, 0.9032], ["Ti", 0.0607, 0.0096, 0.8731], ["O", 0.6703, 0.845, 0.6605], ["O", 0.1317, 0.2895, 0.6614], ["Ti", 0.6881, 0.4019, 0.7341], ["O", 0.1986, 0.8289, 0.9605], ["O", 0.5752, 0.2065, 0.9124], ["Lu", 0.8177, 0.9161, 0.93], ["Ti", 0.2948, 0.1967, 0.7329], ["O", 0.637, 0.5037, 0.7104], ["O", 0.6849, 0.8062, 0.8602], ["Ti", 0.8932, 0.6514, 0.8928], ["Ti", 0.3239, 0.3381, 0.8618], ["O", 0.5078, 0.506, 0.9601], ["O", 0.7963, 0.1357, 0.8556], ["O", 0.9361, 0.9533, 0.8325], ["O", 0.5021, 0.2739, 0.7503], ["O", 0.1798, 0.801, 0.7647], ["Ti", 0.6704, 0.5368, 0.9415], ["O", 0.9747, 0.3141, 0.7105], ["O", 0.6494, 0.8467, 0.9612], ["O", 0.5485, 0.7083, 0.709], ["O", 0.0463, 0.7062, 0.9143], ["O", 0.4999, 0.0372, 0.8692], ["Ti", 0.2942, 0.8357, 0.731], ["Ti", 0.1805, 0.6893, 0.935], ["O", 0.141, 0.8362, 0.6612], ["O", 0.0042, 0.5101, 0.9576], ["O", 0.7209, 0.3161, 0.8639], ["O", 0.5117, 0.9172, 0.8175], ["Ti", 0.1987, 0.6308, 0.7769], ["Ti", 0.1477, 0.9866, 0.6845], ["O", 0.7318, 0.9608, 0.7748], ["O", 0.976, 0.0581, 0.8992], ["O", 0.1992, 0.5371, 0.9148]]}, "structure_after_r2scan": {"lattice_angstrom": [[9.567, 5.524, 0.0], [-9.567, 5.524, 0.0], [0.0, 0.0, 45.234]], "sites_fractional": [["Ga", 0.9997, 0.4988, 0.6192], ["Ga", 0.1666, 0.8324, 0.6201], ["Ga", 0.0002, 0.9971, 0.6212], ["Ga", 0.1653, 0.3283, 0.6214], ["Ga", 0.3357, 0.6649, 0.6201], ["Ga", 0.3322, 0.16, 0.6219], ["Ga", 0.4996, 0.4975, 0.6193], ["Ga", 0.6685, 0.8323, 0.6195], ["Ga", 0.5037, 0.995, 0.6172], ["Ga", 0.6685, 0.3298, 0.6189], ["Ga", 0.835, 0.6648, 0.6219], ["Ga", 0.8345, 0.1664, 0.6211], ["N", 0.1684, 0.666, 0.6068], ["N", 0.3348, 0.9965, 0.606], ["N", 0.168, 0.163, 0.6069], ["N", 0.3302, 0.4954, 0.6065], ["N", 0.5016, 0.8275, 0.6044], ["N", 0.4984, 0.3279, 0.607], ["N", 0.669, 0.6648, 0.6066], ["N", 0.8362, 0.0009, 0.6068], ["N", 0.67, 0.1639, 0.6049], ["N", 0.8329, 0.4996, 0.6057], ["N", 0.9994, 0.8319, 0.6061], ["N", 0.0012, 0.3327, 0.6063], ["Ga", 0.1672, 0.667, 0.5632], ["Ga", 0.3331, 0.9998, 0.5629], ["Ga", 0.1669, 0.1661, 0.5635], ["Ga", 0.3322, 0.4992, 0.5632], ["Ga", 0.5002, 0.8322, 0.5621], ["Ga", 0.4993, 0.332, 0.5633], ["Ga", 0.6677, 0.6667, 0.5632], ["Ga", 0.8341, 0.0007, 0.5633], ["Ga", 0.6679, 0.1666, 0.5624], ["Ga", 0.8333, 0.5007, 0.5629], ["Ga", 0.9994, 0.8332, 0.5632], ["Ga", 0.0002, 0.3331, 0.5632], ["N", 0.0, 0.5, 0.5487], ["N", 0.1667, 0.8333, 0.5487], ["N", 0.0, 0.0, 0.5487], ["N", 0.1667, 0.3333, 0.5487], ["N", 0.3333, 0.6667, 0.5487], ["N", 0.3333, 0.1667, 0.5487], ["N", 0.5, 0.5, 0.5487], ["N", 0.6667, 0.8333, 0.5487], ["N", 0.5, 0.0, 0.5487], ["N", 0.6667, 0.3333, 0.5487], ["N", 0.8333, 0.6667, 0.5487], ["N", 0.8333, 0.1667, 0.5487], ["Ga", 0.0, 0.5, 0.5054], ["Ga", 0.1667, 0.8333, 0.5054], ["Ga", 0.0, 0.0, 0.5054], ["Ga", 0.1667, 0.3333, 0.5054], ["Ga", 0.3333, 0.6667, 0.5054], ["Ga", 0.3333, 0.1667, 0.5054], ["Ga", 0.5, 0.5, 0.5054], ["Ga", 0.6667, 0.8333, 0.5054], ["Ga", 0.5, 0.0, 0.5054], ["Ga", 0.6667, 0.3333, 0.5054], ["Ga", 0.8333, 0.6667, 0.5054], ["Ga", 0.8333, 0.1667, 0.5054], ["N", 0.1667, 0.6667, 0.4913], ["N", 0.3333, 1.0, 0.4913], ["N", 0.1667, 0.1667, 0.4913], ["N", 0.3333, 0.5, 0.4913], ["N", 0.5, 0.8333, 0.4913], ["N", 0.5, 0.3333, 0.4913], ["N", 0.6667, 0.6667, 0.4913], ["N", 0.8333, 1.0, 0.4913], ["N", 0.6667, 0.1667, 0.4913], ["N", 0.8333, 0.5, 0.4913], ["N", 0.0, 0.8333, 0.4913], ["N", 1.0, 0.3333, 0.4913], ["Ga", 0.1667, 0.6667, 0.448], ["Ga", 0.3333, 1.0, 0.448], ["Ga", 0.1667, 0.1667, 0.448], ["Ga", 0.3333, 0.5, 0.448], ["Ga", 0.5, 0.8333, 0.448], ["Ga", 0.5, 0.3333, 0.448], ["Ga", 0.6667, 0.6667, 0.448], ["Ga", 0.8333, 1.0, 0.448], ["Ga", 0.6667, 0.1667, 0.448], ["Ga", 0.8333, 0.5, 0.448], ["Ga", 0.0, 0.8333, 0.448], ["Ga", 1.0, 0.3333, 0.448], ["N", 0.0, 0.5, 0.4339], ["N", 0.1667, 0.8333, 0.4339], ["N", 0.0, 0.0, 0.4339], ["N", 0.1667, 0.3333, 0.4339], ["N", 0.3333, 0.6667, 0.4339], ["N", 0.3333, 0.1667, 0.4339], ["N", 0.5, 0.5, 0.4339], ["N", 0.6667, 0.8333, 0.4339], ["N", 0.5, 0.0, 0.4339], ["N", 0.6667, 0.3333, 0.4339], ["N", 0.8333, 0.6667, 0.4339], ["N", 0.8333, 0.1667, 0.4339], ["Ga", 0.0, 0.5, 0.3906], ["Ga", 0.1667, 0.8333, 0.3906], ["Ga", 0.0, 0.0, 0.3906], ["Ga", 0.1667, 0.3333, 0.3906], ["Ga", 0.3333, 0.6667, 0.3906], ["Ga", 0.3333, 0.1667, 0.3906], ["Ga", 0.5, 0.5, 0.3906], ["Ga", 0.6667, 0.8333, 0.3906], ["Ga", 0.5, 0.0, 0.3906], ["Ga", 0.6667, 0.3333, 0.3906], ["Ga", 0.8333, 0.6667, 0.3906], ["Ga", 0.8333, 0.1667, 0.3906], ["N", 0.1667, 0.6667, 0.3765], ["N", 0.3333, 1.0, 0.3765], ["N", 0.1667, 0.1667, 0.3765], ["N", 0.3333, 0.5, 0.3765], ["N", 0.5, 0.8333, 0.3765], ["N", 0.5, 0.3333, 0.3765], ["N", 0.6667, 0.6667, 0.3765], ["N", 0.8333, 1.0, 0.3765], ["N", 0.6667, 0.1667, 0.3765], ["N", 0.8333, 0.5, 0.3765], ["N", 0.0, 0.8333, 0.3765], ["N", 1.0, 0.3333, 0.3765], ["H", 0.3333, 1.0, 0.3539], ["H", 0.1667, 0.1667, 0.3539], ["H", 0.3333, 0.5, 0.3539], ["H", 0.5, 0.8333, 0.3539], ["H", 0.6667, 0.6667, 0.3539], ["H", 0.6667, 0.1667, 0.3539], ["H", 0.8333, 0.5, 0.3539], ["H", 0.0, 0.8333, 0.3539], ["H", 1.0, 0.3333, 0.3539], ["Ga", 0.9996, 0.5022, 0.9994], ["Ga", 0.1679, 0.8346, 0.9997], ["Ga", 0.0025, 0.0073, 0.9999], ["Ga", 0.1697, 0.3374, 0.9991], ["Ga", 0.3319, 0.6667, 0.0005], ["Ga", 0.3319, 0.1687, 0.0001], ["Ga", 0.4996, 0.5033, 0.0008], ["Ga", 0.6605, 0.8334, 0.0013], ["Ga", 0.4984, 0.9993, 0.9994], ["Ga", 0.6668, 0.3383, 0.0005], ["Ga", 0.8318, 0.671, 0.0006], ["Ga", 0.8307, 0.1723, 0.9999], ["N", 0.1652, 0.667, 0.0142], ["N", 0.3332, 0.003, 0.0138], ["N", 0.1675, 0.1707, 0.0143], ["N", 0.3332, 0.5017, 0.0146], ["N", 0.4959, 0.8339, 0.015], ["N", 0.4981, 0.3343, 0.014], ["N", 0.6651, 0.6699, 0.0153], ["N", 0.8321, 0.0038, 0.013], ["N", 0.6623, 0.1685, 0.0141], ["N", 0.8354, 0.5051, 0.0144], ["N", 0.0016, 0.8387, 0.0132], ["N", 0.0022, 0.3362, 0.0135], ["Ga", 0.1663, 0.6664, 0.0572], ["Ga", 0.3337, 0.0005, 0.057], ["Ga", 0.167, 0.1675, 0.0573], ["Ga", 0.3332, 0.5002, 0.0574], ["Ga", 0.4991, 0.8334, 0.0577], ["Ga", 0.4997, 0.3332, 0.0573], ["Ga", 0.6664, 0.667, 0.0578], ["Ga", 0.8333, 0.0007, 0.0569], ["Ga", 0.6656, 0.1666, 0.0572], ["Ga", 0.8341, 0.5009, 0.0574], ["Ga", 0.0005, 0.8341, 0.0569], ["Ga", 0.0008, 0.3341, 0.0569], ["N", 0.0, 0.5, 0.0716], ["N", 0.1667, 0.8333, 0.0716], ["N", 0.0, 0.0, 0.0716], ["N", 0.1667, 0.3333, 0.0716], ["N", 0.3333, 0.6667, 0.0716], ["N", 0.3333, 0.1667, 0.0716], ["N", 0.5, 0.5, 0.0716], ["N", 0.6667, 0.8333, 0.0716], ["N", 0.5, 0.0, 0.0716], ["N", 0.6667, 0.3333, 0.0716], ["N", 0.8333, 0.6667, 0.0716], ["N", 0.8333, 0.1667, 0.0716], ["Ga", 0.0, 0.5, 0.1148], ["Ga", 0.1667, 0.8333, 0.1148], ["Ga", 0.0, 0.0, 0.1148], ["Ga", 0.1667, 0.3333, 0.1148], ["Ga", 0.3333, 0.6667, 0.1148], ["Ga", 0.3333, 0.1667, 0.1148], ["Ga", 0.5, 0.5, 0.1148], ["Ga", 0.6667, 0.8333, 0.1148], ["Ga", 0.5, 0.0, 0.1148], ["Ga", 0.6667, 0.3333, 0.1148], ["Ga", 0.8333, 0.6667, 0.1148], ["Ga", 0.8333, 0.1667, 0.1148], ["N", 0.1667, 0.6667, 0.129], ["N", 0.3333, 1.0, 0.129], ["N", 0.1667, 0.1667, 0.129], ["N", 0.3333, 0.5, 0.129], ["N", 0.5, 0.8333, 0.129], ["N", 0.5, 0.3333, 0.129], ["N", 0.6667, 0.6667, 0.129], ["N", 0.8333, 1.0, 0.129], ["N", 0.6667, 0.1667, 0.129], ["N", 0.8333, 0.5, 0.129], ["N", 0.0, 0.8333, 0.129], ["N", 1.0, 0.3333, 0.129], ["Ga", 0.1667, 0.6667, 0.1722], ["Ga", 0.3333, 1.0, 0.1722], ["Ga", 0.1667, 0.1667, 0.1722], ["Ga", 0.3333, 0.5, 0.1722], ["Ga", 0.5, 0.8333, 0.1722], ["Ga", 0.5, 0.3333, 0.1722], ["Ga", 0.6667, 0.6667, 0.1722], ["Ga", 0.8333, 1.0, 0.1722], ["Ga", 0.6667, 0.1667, 0.1722], ["Ga", 0.8333, 0.5, 0.1722], ["Ga", 0.0, 0.8333, 0.1722], ["Ga", 1.0, 0.3333, 0.1722], ["N", 0.0, 0.5, 0.1864], ["N", 0.1667, 0.8333, 0.1864], ["N", 0.0, 0.0, 0.1864], ["N", 0.1667, 0.3333, 0.1864], ["N", 0.3333, 0.6667, 0.1864], ["N", 0.3333, 0.1667, 0.1864], ["N", 0.5, 0.5, 0.1864], ["N", 0.6667, 0.8333, 0.1864], ["N", 0.5, 0.0, 0.1864], ["N", 0.6667, 0.3333, 0.1864], ["N", 0.8333, 0.6667, 0.1864], ["N", 0.8333, 0.1667, 0.1864], ["Ga", 0.0, 0.5, 0.2297], ["Ga", 0.1667, 0.8333, 0.2297], ["Ga", 0.0, 0.0, 0.2297], ["Ga", 0.1667, 0.3333, 0.2297], ["Ga", 0.3333, 0.6667, 0.2297], ["Ga", 0.3333, 0.1667, 0.2297], ["Ga", 0.5, 0.5, 0.2297], ["Ga", 0.6667, 0.8333, 0.2297], ["Ga", 0.5, 0.0, 0.2297], ["Ga", 0.6667, 0.3333, 0.2297], ["Ga", 0.8333, 0.6667, 0.2297], ["Ga", 0.8333, 0.1667, 0.2297], ["N", 0.1667, 0.6667, 0.2438], ["N", 0.3333, 1.0, 0.2438], ["N", 0.1667, 0.1667, 0.2438], ["N", 0.3333, 0.5, 0.2438], ["N", 0.5, 0.8333, 0.2438], ["N", 0.5, 0.3333, 0.2438], ["N", 0.6667, 0.6667, 0.2438], ["N", 0.8333, 1.0, 0.2438], ["N", 0.6667, 0.1667, 0.2438], ["N", 0.8333, 0.5, 0.2438], ["N", 0.0, 0.8333, 0.2438], ["N", 1.0, 0.3333, 0.2438], ["H", 0.3333, 1.0, 0.2664], ["H", 0.1667, 0.1667, 0.2664], ["H", 0.3333, 0.5, 0.2664], ["H", 0.5, 0.8333, 0.2664], ["H", 0.6667, 0.6667, 0.2664], ["H", 0.6667, 0.1667, 0.2664], ["H", 0.8333, 0.5, 0.2664], ["H", 0.0, 0.8333, 0.2664], ["H", 1.0, 0.3333, 0.2664], ["Ti", 0.9977, 0.6572, 0.6848], ["O", 0.8561, 0.1894, 0.6625], ["O", 0.2621, 0.7509, 0.8555], ["O", 0.9498, 0.5501, 0.8626], ["Ti", 0.9717, 0.3414, 0.7507], ["O", 0.2977, 0.0233, 0.7164], ["O", 0.6803, 0.7297, 0.8045], ["O", 0.9723, 0.7929, 0.8662], ["O", 0.0108, 0.034, 0.9584], ["O", 0.1821, 0.9067, 0.8296], ["O", 0.6306, 0.9634, 0.9093], ["Lu", 0.8039, 0.8127, 0.6937], ["O", 0.101, 0.4189, 0.8547], ["O", 0.1249, 0.6162, 0.8148], ["Ti", 0.4985, 0.8341, 0.9344], ["O", 0.9174, 0.6773, 0.8099], ["Lu", 0.578, 0.7329, 0.7608], ["O", 0.7737, 0.5411, 0.7603], ["Ti", 0.0053, 0.1793, 0.6871], ["O", 0.4825, 0.9722, 0.9591], ["O", 0.3639, 0.6887, 0.6606], ["O", 0.7841, 0.3124, 0.7616], ["O", 0.8854, 0.361, 0.8172], ["Lu", 0.7026, 0.9442, 0.8245], ["O", 0.6376, 0.3735, 0.8048], ["Ti", 0.3086, 0.496, 0.93], ["O", 0.0097, 0.9586, 0.7731], ["O", 0.7851, 0.7915, 0.7423], ["O", 0.3345, 0.3234, 0.8156], ["O", 0.1758, 0.044, 0.9074], ["Ti", 0.8774, 0.9952, 0.7539], ["O", 0.3166, 0.5733, 0.8062], ["Ti", 0.4883, 0.5165, 0.6973], ["O", 0.3182, 0.1163, 0.6625], ["Ti", 0.8962, 0.3434, 0.8556], ["Ti", 0.3863, 0.9465, 0.833], ["O", 0.2505, 0.3192, 0.9059], ["O", 0.6777, 0.3009, 0.6586], ["O", 0.0052, 0.5295, 0.7653], ["Ti", 0.5078, 0.8216, 0.6794], ["O", 0.9788, 0.5033, 0.66], ["O", 0.469, 0.9163, 0.7102], ["O", 0.1655, 0.7011, 0.7075], ["Ti", 0.8361, 0.3548, 0.939], ["O", 0.3083, 0.152, 0.9582], ["O", 0.3889, 0.1054, 0.8053], ["Ti", 0.0755, 0.7188, 0.839], ["O", 0.1401, 0.1528, 0.8518], ["O", 0.8641, 0.0191, 0.7125], ["O", 0.7482, 0.6927, 0.9088], ["Ti", 0.8189, 0.4413, 0.7903], ["O", 0.3313, 0.8153, 0.9156], ["Lu", 0.3455, 0.01, 0.9289], ["O", 0.6889, 0.3818, 0.9605], ["O", 0.4683, 0.5058, 0.7678], ["Ti", 0.1742, 0.1645, 0.936], ["O", 0.8722, 0.5004, 0.7082], ["Ti", 0.8307, 0.3353, 0.6823], ["Ti", 0.3059, 0.4232, 0.7843], ["Ti", 0.7971, 0.7298, 0.8308], ["O", 0.7648, 0.4623, 0.9113], ["O", 0.8059, 0.6871, 0.9608], ["O", 0.8182, 0.2153, 0.9612], ["O", 0.3607, 0.7247, 0.7535], ["Ti", 0.2513, 0.5808, 0.8447], ["O", 0.7011, 0.5806, 0.8583], ["Ti", 0.4652, 0.2791, 0.7909], ["O", 0.1697, 0.4431, 0.7614], ["O", 0.5216, 0.9807, 0.6571], ["O", 0.9986, 0.9949, 0.6632], ["O", 0.8541, 0.6765, 0.6629], ["Ti", 0.5808, 0.6338, 0.8809], ["O", 0.345, 0.3624, 0.7141], ["Ti", 0.6691, 0.1168, 0.8859], ["O", 0.6851, 0.2457, 0.7102], ["Ti", 0.5869, 0.3299, 0.8867], ["O", 0.9591, 0.1876, 0.7656], ["O", 0.3257, 0.6533, 0.9595], ["O", 0.4896, 0.4982, 0.6592], ["O", 0.2538, 0.2193, 0.7684], ["O", 0.4776, 0.6633, 0.914], ["O", 0.3839, 0.5221, 0.8615], ["Lu", 0.958, 0.7508, 0.7583], ["O", 0.4201, 0.2642, 0.8655], ["Lu", 0.1595, 0.0713, 0.8079], ["O", 0.1989, 0.3387, 0.9585], ["O", 0.0042, 0.8159, 0.7089], ["Lu", 0.495, 0.1071, 0.6876], ["O", 0.1314, 0.12, 0.7091], ["O", 0.5364, 0.4543, 0.9062], ["O", 0.8434, 0.2758, 0.903], ["Ti", 0.0204, 0.9858, 0.872], ["O", 0.6705, 0.8404, 0.6605], ["O", 0.1347, 0.291, 0.6614], ["Ti", 0.6934, 0.4024, 0.7323], ["O", 0.1865, 0.8255, 0.9596], ["O", 0.5497, 0.181, 0.9103], ["Lu", 0.8206, 0.8751, 0.9358], ["Ti", 0.3001, 0.2, 0.7312], ["O", 0.6328, 0.498, 0.7089], ["O", 0.648, 0.787, 0.8597], ["Ti", 0.8808, 0.6278, 0.8904], ["Ti", 0.2982, 0.3211, 0.8646], ["O", 0.5075, 0.5048, 0.9603], ["O", 0.7881, 0.1314, 0.8543], ["O", 0.9086, 0.9351, 0.834], ["O", 0.4997, 0.2714, 0.7484], ["O", 0.1806, 0.795, 0.7645], ["Ti", 0.6608, 0.5266, 0.9399], ["O", 0.9737, 0.3097, 0.7103], ["O", 0.6434, 0.8409, 0.9606], ["O", 0.5494, 0.7041, 0.7089], ["O", 0.0311, 0.6884, 0.9137], ["O", 0.497, 0.0282, 0.8634], ["Ti", 0.2936, 0.8262, 0.7311], ["Ti", 0.1669, 0.6772, 0.9346], ["O", 0.1408, 0.8324, 0.6609], ["O", 0.998, 0.5047, 0.9576], ["O", 0.704, 0.3053, 0.8628], ["O", 0.487, 0.8923, 0.8135], ["Ti", 0.1933, 0.6217, 0.7768], ["Ti", 0.1501, 0.983, 0.6846], ["O", 0.721, 0.9499, 0.7754], ["O", 0.9162, 0.0025, 0.8975], ["O", 0.1857, 0.53, 0.9141]]}, "definitions": "The barrier for holes is the channel's valence edge less the insulator's, and that for electrons is the insulator's conduction edge less the channel's. By our own rule, the glass's valence edge passes over one filled level for every 20 anions, which in oxides usually puts it 0.2 to 0.7 eV under the highest, and with nitrogen can put it further. Its conduction edge passes over up to as many empty levels that are spread over fewer than ten atoms.", "run_times": ["r²SCAN and HSE06 on the channel's crystal (4 atoms): 11 s on 16 vCPUs (Intel Xeon).", "melt, quench and vibrations of the glass with PET-MAD, 6 runs (116 atoms): 1,855 to 2,951 s each on 4 vCPUs (AMD EPYC).", "r²SCAN relaxation of the glass in the DFT code, 6 runs (116 atoms): 301 to 1,488 s each on 16 vCPUs (Intel Xeon).", "levels of the glass in the DFT code, once with HSE06 and twice with dielectric-dependent PBE0, 6 runs (116 atoms): 698 to 1,049 s each on 16 vCPUs (Intel Xeon).", "melt and quench of the insulator on the channel with PET-MAD, 10 runs (293 atoms): 819 to 1,983 s each on 16 vCPUs (AMD EPYC, Intel Xeon).", "r²SCAN relaxation of the stack in the DFT code, 10 runs (383 atoms): 527 to 1,035 s each on 16 vCPUs (Intel Xeon)."]}